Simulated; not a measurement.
{"formula": "Cs2HfF6", "space_group": "P-3m1", "property": "relaxed structure and ground state", "method": {"name": "HSEsol", "program": "dft", "in_general": "The crystal is relaxed with density functional theory in a plane-wave PAW code, using HSEsol, a hybrid of PBEsol with a quarter of exact exchange at short range, with spin. DFT starts from a learned potential's guess (PET-MAD or PET-OMat) where that lies near the starting structure, and from the starting structure too where the guess goes far. A few collinear magnetic orders are tried wherever a moment survives, and the relaxation keeps the starting symmetry unless such an order lowers it. All this is at 0 K, for perfectly ordered crystals, without zero-point energy, spin–orbit coupling, a Hubbard U or long-range dispersion forces. Here r²SCAN relaxes each crystal first and searches its magnetic orders. HSEsol then relaxes it again on a coarser k-mesh, and its energy is corrected to the usual mesh by the change that r²SCAN shows between the two. In HSE06, where we tested it, that leaves an error of about 2 meV per atom in an insulator, and up to 20 in a metal. Where both functionals give a crystal no moments and a gap of over 0.15 eV, and r²SCAN shows that the coarser mesh displaces its structure, that is corrected in the same way.", "caveats": ["HSEsol keeps HSE06's screening length, which HSE06's authors chose partly by its agreement with 13 solids' measured band gaps, and this crystal may have been among them."]}, "values": {"volume_Å3_per_atom": 19.22, "density_g_per_cm3": 5.36, "formation_energy_eV_per_atom": -3.599, "band_gap_eV": 9.53, "least_direct_gap_eV": 9.53, "magnetic_order": "none"}, "structure": {"cell": {"a": 6.337, "c": 4.974}, "sites": [["Cs", "2d", "1/3", "2/3", 0.3058], ["Hf", "1a", 0, 0, 0], ["F", "6i", 0.1515, 0.8485, 0.7787]], "relaxed_in": "HSEsol", "starting_structure": "a measured one from the Crystallography Open Database", "before_relaxation": {"space_group": "P-3m1", "cell": {"a": 6.39, "c": 5}, "sites": [["Cs", "2d", "1/3", "2/3", 0.308], ["Hf", "1a", 0, 0, 0], ["F", "6i", 0.16, 0.84, 0.802]]}}, "measured": ["Measured at an unlisted temperature: a = 6.390 Å and c = 5.000 Å (Bode and Teufer, Zeitschrift für anorganische und allgemeine Chemie 283, 18, 1956; COD 1534289). The relaxed volume is 2.2% smaller. In the measured cell, the relaxed fractional coordinates put every atom within 0.15 Å of its measured place."], "notes_on_the_results": {"notes": ["Relaxed Cs₂HfF₆: space group P-3m1, 9 atoms in the primitive cell, 19.22 Å³ per atom, 5.36 g/cm³", "Neighbours: Cs has 12 F (3 at 3.09, 6 at 3.20 and 3 at 3.30 Å) [CsF₁₂ anticuboctahedron]. Hf has 6 F at 1.99 Å [HfF₆ octahedron]. F has 1 Hf at 1.99 Å and 4 Cs (1 at 3.09, 2 at 3.20 and 1 at 3.30 Å). The shortest Cs–Hf distance is 3.96 Å.", "DFT ends in this structure both from the starting structure and from a learned potential's guess.", "Formation energy: −3.599 eV per atom, from bcc Cs (space group Im-3m), hcp Hf (space group P6_3/mmc) and F₂ molecules.", "Magnetism: no moments.", "r²SCAN had relaxed the crystal to 19.54 Å³ per atom.", "Band gap (HSEsol): 9.53 eV, direct, at Γ. The valence bands are as high at a point near k = (0.06, 0.06, 0), to within 0.01 eV. On this structure r²SCAN's gap is 8.37 eV, and its least direct gap is 8.38 eV. Here k is in the reciprocal axes of the conventional cell."]}, "run_times": {"this_calculation": ["r²SCAN single point, 5 runs (9 atoms): from 3 s (36 k-points) to 6 s (60 k-points, spin-polarised) on 4 vCPUs (AMD EPYC), summing to 24 s.", "r²SCAN relaxation, 2 runs (9 atoms, 4 steps): 7 s (36 k-points) and 10 s (60 k-points) on 4 vCPUs (AMD EPYC).", "HSEsol relaxation (9 atoms, 36 k-points, 4 steps): 52 s on 16 vCPUs (AMD EPYC).", "r²SCAN single point with band energies, 2 runs (9 atoms, 80 k-points): 3 s (bands at 15 k-points) and 5 s (bands at 69 k-points) on 4 vCPUs (AMD EPYC).", "HSEsol single point with band energies (9 atoms, 36 k-points, bands at 1 k-point): 34 s on 16 vCPUs (Intel Xeon).", "Together these used 26 vCPU-minutes."]}}